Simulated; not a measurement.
{"film": "amorphous In–Ga–Zn oxide (In:Ga:Zn = 5:1:3)", "defect": "none", "method": "Plane-wave PAW DFT in VASP 6.6.1, with the potentials In_d, Ga_d_GW, Zn, O and H, at 450 eV, in a periodic amorphous cell of about 72 metal atoms, made self-consistent at the one k-point (¼, ¼, ¼). Each run begins with a rough one in PBEsol, which in a charged cell gives a BRMIX warning, as it starts from neutral atoms. Every run is a single point at a structure that r²SCAN relaxed in our DFT code, in a cell that a learned potential had quenched. r²SCAN and LAK are meta-GGAs, and HSE06 is a screened hybrid. A shift is a core electron's binding energy, as XPS sees it, less its element's mean in the perfect cell. An initial-state shift has no hole, and is that of the depth of r²SCAN's 1s level, for the metals too. A shift with the hole comes from the cost in total energy of taking an electron from one atom's O 1s, In 3d, Ga 2p or Zn 2p shell and out of the cell, while the valence electrons relax, without spin, and the atoms and the other core electrons are held. That cost less the 1s level's depth is set against its mean over eight O, or two atoms of that metal, drawn at random from the perfect cell, and the difference is added to the initial-state shift. So a cell's drawn atoms of one element have the same mean shift in every method, and the methods' agreement on the metals is partly by construction. The crystals were relaxed in r²SCAN in VASP, and then run likewise. In, Ga and Zn count as bonded to O within 2.65, 2.35 and 2.5 Å, and to H within 2.45, 2.2 and 2.25, and H to O within 1.3.", "film's_making": "The film is modelled by 6 cubic, periodic and stoichiometric cells of 168 atoms, with no surface and no hydrogen of their own. A learned potential cooled each from a melt, at 10 K/ps from 1,900 to 700 K, at no pressure. 2 more of this film's cells were dropped for beginning to crystallise. r²SCAN relaxed the cells to zero pressure, though a cube keeps a shear stress of about 1 GPa, and aged them: it put a vacancy (neutral, and +2) or a proton at each O, or a hydride beside each metal atom, relaxed, undid that and relaxed again, and kept any form that was over 0.04 eV lower with no O–O or metal–metal bond. A wider search can still find lower ones. A sputtered or ALD film isn't made so, and its structure may differ.", "known_errors": "An initial-state shift can have the wrong sign beside a defect: in our first 450 or so defects, r²SCAN's hole added 0.4 to 1.0 eV at a hydroxyl, and took 0.3 to 1.0 eV from a metal with trapped electrons, 0.2 ± 0.1 from a hydride's metal and 0.1 ± 0.2 from an O beside a vacancy. Beside a charged defect that was alone, with no free carriers, the shifts would be roughly 0.2 eV higher for each positive charge and lower for each negative one, which can be 100% of them, and that isn't added. The few drawn atoms leave the zero of the shifts with a hole unsure by about 0.04 eV, or 8% of a shift of 0.5 eV. In five defects' cells, a cutoff of 600 eV or four k-points moved r²SCAN's shifts by at most 0.01 eV, or 2% of their mean size. Between gases, such shifts were within about 5% of those of PySCF with all electrons, though each metal had only two or three gases. No larger cell was tried, and no second code has repeated a film.", "lab_check": "Against hydroxyls' measured O 1s shifts in eight crystalline hydroxides and oxyhydroxides, r²SCAN's were 14% (0.16 eV) off on average, mostly too small, which passes our bar of 25%. LAK's and HSE06's were 12% off. In amorphous InGaZnO₄, ZnGa₂O₄ and ZnAl₂O₄, seven separations of O 1s from a metal's line, less the same in that metal's own oxide, were 92% (0.23 eV) off in r²SCAN, which misses that bar, though the sources themselves scatter by 0.1 to 0.3 eV. The shifts of metal–metal bonds in GaSe and InSe had the right sign and were 33% too small, but are too few for a test. No shift at a vacancy or a hydride was checked.", "series": "XPS shifts: perfect cells of amorphous In–Ga–Zn oxide (In:Ga:Zn = 5:1:3)", "cell": {"name": "cell 3", "atoms": "In40 Ga8 Zn24 O96", "side_Å": 12.96, "film's_density_g/cm³": 6.31}, "atoms": [{"line": "In 3d of atom 3", "neighbours": "O at 2.05, 2.10, 2.10, 2.15 and 2.17 Å; nearest metal Ga at 3.00 Å", "initial-state_shift_in_r²SCAN_eV": -0.19, "shift_with_the_hole_eV": {"r²SCAN": -0.16, "LAK": -0.17, "HSE06": -0.15}}, {"line": "In 3d of atom 29", "neighbours": "O at 2.05, 2.11, 2.13, 2.14 and 2.28 Å; nearest metal Zn at 3.13 Å", "initial-state_shift_in_r²SCAN_eV": -0.13, "shift_with_the_hole_eV": {"r²SCAN": -0.16, "LAK": -0.15, "HSE06": -0.17}}, {"line": "Ga 2p of atom 41", "neighbours": "O at 1.84, 1.90, 1.90, 2.03 and 2.06 Å; nearest metal In at 3.00 Å", "initial-state_shift_in_r²SCAN_eV": 0.24, "shift_with_the_hole_eV": {"r²SCAN": 0.21, "LAK": 0.23, "HSE06": 0.22}}, {"line": "Ga 2p of atom 42", "neighbours": "O at 1.82, 1.83, 1.83 and 1.89 Å; nearest metal In at 3.00 Å", "initial-state_shift_in_r²SCAN_eV": -0.28, "shift_with_the_hole_eV": {"r²SCAN": -0.25, "LAK": -0.28, "HSE06": -0.26}}, {"line": "Zn 2p of atom 59", "neighbours": "O at 1.90, 1.95, 1.95 and 2.06 Å; nearest metal In at 2.99 Å", "initial-state_shift_in_r²SCAN_eV": -0.11, "shift_with_the_hole_eV": {"r²SCAN": -0.13, "LAK": -0.14, "HSE06": -0.14}}, {"line": "Zn 2p of atom 68", "neighbours": "O at 1.93, 1.95, 1.98 and 2.06 Å; nearest metal Zn at 2.88 Å", "initial-state_shift_in_r²SCAN_eV": -0.08, "shift_with_the_hole_eV": {"r²SCAN": -0.06, "LAK": -0.05, "HSE06": -0.05}}, {"line": "O 1s of atom 74", "neighbours_(and_how_many_O_each_metal_has)": "Zn at 1.99 Å (4 O), Zn at 1.99 Å (4 O), Ga at 2.05 Å (5 O), In at 2.10 Å (5 O)", "initial-state_shift_in_r²SCAN_eV": -0.09, "shift_with_the_hole_eV": {"r²SCAN": -0.05, "LAK": -0.08, "HSE06": -0.07}}, {"line": "O 1s of atom 78", "neighbours_(and_how_many_O_each_metal_has)": "Ga at 1.83 Å (4 O), In at 2.03 Å (5 O), In at 2.15 Å (6 O)", "initial-state_shift_in_r²SCAN_eV": -0.36, "shift_with_the_hole_eV": {"r²SCAN": -0.17, "LAK": -0.15, "HSE06": -0.17}}, {"line": "O 1s of atom 84", "neighbours_(and_how_many_O_each_metal_has)": "Zn at 1.97 Å (4 O), Zn at 2.03 Å (4 O), In at 2.14 Å (5 O), In at 2.19 Å (5 O)", "initial-state_shift_in_r²SCAN_eV": 0.18, "shift_with_the_hole_eV": {"r²SCAN": 0.09, "LAK": 0.08, "HSE06": 0.09}}, {"line": "O 1s of atom 88", "neighbours_(and_how_many_O_each_metal_has)": "In at 2.05 Å (5 O), In at 2.10 Å (6 O), In at 2.12 Å (6 O)", "initial-state_shift_in_r²SCAN_eV": -0.52, "shift_with_the_hole_eV": {"r²SCAN": -0.56, "LAK": -0.54, "HSE06": -0.55}}, {"line": "O 1s of atom 110", "neighbours_(and_how_many_O_each_metal_has)": "Zn at 1.89 Å (4 O), Zn at 1.98 Å (4 O), In at 2.08 Å (6 O), In at 2.32 Å (6 O)", "initial-state_shift_in_r²SCAN_eV": -0.19, "shift_with_the_hole_eV": {"r²SCAN": -0.14, "LAK": -0.17, "HSE06": -0.15}}, {"line": "O 1s of atom 118", "neighbours_(and_how_many_O_each_metal_has)": "Zn at 2.02 Å (4 O), Zn at 2.04 Å (4 O), In at 2.18 Å (5 O), In at 2.21 Å (6 O)", "initial-state_shift_in_r²SCAN_eV": 0.33, "shift_with_the_hole_eV": {"r²SCAN": 0.18, "LAK": 0.18, "HSE06": 0.19}}, {"line": "O 1s of atom 134", "neighbours_(and_how_many_O_each_metal_has)": "Zn at 1.96 Å (4 O), Zn at 1.98 Å (4 O), In at 2.16 Å (5 O), In at 2.28 Å (6 O)", "initial-state_shift_in_r²SCAN_eV": 0.37, "shift_with_the_hole_eV": {"r²SCAN": 0.27, "LAK": 0.28, "HSE06": 0.27}}, {"line": "O 1s of atom 160", "neighbours_(and_how_many_O_each_metal_has)": "Ga at 1.82 Å (4 O), In at 2.08 Å (5 O), In at 2.18 Å (6 O)", "initial-state_shift_in_r²SCAN_eV": -0.12, "shift_with_the_hole_eV": {"r²SCAN": -0.02, "LAK": 0.0, "HSE06": -0.01}}], "initial-state_shifts_of_all_its_atoms_in_r²SCAN_eV": {"In": {"atoms": 40, "standard_deviation": 0.21, "least": -0.52, "most": 0.34, "mean_by_neighbours,_where_three_or_more_have_them": {"the 21 with 5 O": 0.0, "the 18 with 6 O": -0.01}}, "Ga": {"atoms": 8, "standard_deviation": 0.22, "least": -0.43, "most": 0.24, "mean_by_neighbours,_where_three_or_more_have_them": {"the 4 with 4 O": -0.14, "the 4 with 5 O": 0.14}}, "Zn": {"atoms": 24, "standard_deviation": 0.21, "least": -0.42, "most": 0.41, "mean_by_neighbours,_where_three_or_more_have_them": {"the 20 with 4 O": 0.05, "the 4 with 5 O": -0.24}}, "O": {"atoms": 96, "standard_deviation": 0.29, "least": -0.91, "most": 0.79, "mean_by_neighbours,_where_three_or_more_have_them": {"the 3 with GaZn2": -0.21, "the 7 with In2Ga": -0.1, "the 9 with In2GaZn": 0.13, "the 4 with In2Zn": -0.2, "the 14 with In2Zn2": 0.08, "the 9 with In3": -0.37, "the 3 with In3Ga": 0.21, "the 17 with In3Zn": 0.01, "the 11 with In4": 0.16, "the 5 with InGaZn": 0.04, "the 3 with InGaZn2": 0.07, "the 6 with InZn3": 0.14}}}, "mean_binding_energy_of_O_1s_less_a_metal_line's,_less_the_same_in_its_crystalline_oxide_eV": {"In 3d, against In₂O₃": {"r²SCAN": -0.01, "LAK": -0.01, "HSE06": -0.03}, "Ga 2p, against β-Ga₂O₃": {"r²SCAN": -0.25, "LAK": -0.25, "HSE06": -0.25}, "Zn 2p, against ZnO": {"r²SCAN": -0.39, "LAK": -0.37, "HSE06": -0.35}}, "mean_seconds_for_one_hole_on_16_vCPUs,_with_the_last_two_starting_from_r²SCAN's_orbitals": {"the start in PBEsol": 224, "r²SCAN": 382, "LAK": 451, "HSE06": 2247}, "run_times": ["r²SCAN ground state, with core levels and field gradients, in VASP (168 atoms): 543 s on 16 vCPUs (Intel Xeon).", "single points with a core hole in r²SCAN, then LAK, then HSE06, in VASP, 14 runs (168 atoms): 2,385 to 4,634 s each on 16 vCPUs (AMD EPYC, Intel Xeon).", "LAK ground state, with core levels and field gradients, in VASP (168 atoms): 601 s on 16 vCPUs (AMD EPYC).", "HSE06 ground state, with core levels and field gradients, in VASP (168 atoms): 2,237 s on 16 vCPUs (Intel Xeon)."]}